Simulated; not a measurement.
{"formula": "Ca2Ir4ZnSi3", "space_group": "P-4m2", "property": "electric field gradients and quadrupole couplings", "method": {"name": "r²SCAN", "program": "dft", "known_error": "These runs use's own PAW data, which differ from the ground state's."}, "notes": ["The gradients are for atoms at rest. Vzz is the tensor's principal value of largest size. A coupling is the size of eQVzz/h, for the isotope's tabulated quadrupole moment Q (Stone, IAEA, INDC(NDS)-0833, 2021). A site's number counts its element's sites in the structure's order.", "Spin–orbit coupling is left out, which can move the gradients at and beside Ir. In our tests it moved some heavy elements' by next to nothing, and Bi's in Bi₂Se₃ by over half."], "caution": "Some of these results are doubtful; see the notes after them.", "values": {"sites": {"Ca": {"Vzz_1e21_V_per_m2": 1.14, "asymmetry": 0.35, "isotope": "43Ca", "quadrupole_coupling_size_MHz": 1.12, "highest_NQR_line_MHz": 0.237}, "Ir1": {"Vzz_1e21_V_per_m2": 20.6, "asymmetry": 0.0, "Vzz_axis": "along c", "isotope": "191Ir", "quadrupole_coupling_size_MHz": 407, "highest_NQR_line_MHz": 204}, "Ir2": {"Vzz_1e21_V_per_m2": 21.3, "asymmetry": 0.0, "Vzz_axis": "along c", "isotope": "191Ir", "quadrupole_coupling_size_MHz": 419, "highest_NQR_line_MHz": 210}, "Ir3": {"Vzz_1e21_V_per_m2": -16.3, "asymmetry": 0.6, "Vzz_axis": "along c (towards a neighbouring Si)", "isotope": "191Ir", "quadrupole_coupling_size_MHz": 322, "highest_NQR_line_MHz": 170}, "Zn": {"Vzz_1e21_V_per_m2": 0.65, "asymmetry": 0.0, "isotope": "67Zn", "quadrupole_coupling_size_MHz": 1.92, "highest_NQR_line_MHz": 0.575}, "Si1": {"Vzz_1e21_V_per_m2": -1.14, "asymmetry": 0.0}, "Si2": {"Vzz_1e21_V_per_m2": -2.38, "asymmetry": 0.02}}}, "structure": {"cell": {"a": 4.126, "c": 9.914}, "sites": [["Ca", "2g", 0, 0.5, 0.2515], ["Ir", "1a", 0, 0, 0], ["Ir", "1b", 0.5, 0.5, 0], ["Ir", "2g", 0, 0.5, 0.6361], ["Zn", "1c", 0.5, 0.5, 0.5], ["Si", "1d", 0, 0, 0.5], ["Si", "2g", 0, 0.5, 0.8751]], "relaxed_in": "r²SCAN", "starting_structure": "a calculated one from the Alexandria database"}, "ground_state": {"method": "r²SCAN", "program": "dft", "energy_above_hull_meV_per_atom": 24, "magnetic_order": "none"}, "notes_on_the_results": {"notes": ["By Löwdin's projections in the DFT code, Ir1's d orbitals hold 8.14 electrons, and dxy + dx²−y² − (dxz + dyz)/2 − dz² is −0.26, with z along the axis of Vzz; Ir2's d orbitals hold 8.15 electrons, and dxy + dx²−y² − (dxz + dyz)/2 − dz² is −0.27, with z along the axis of Vzz; Ir3's d orbitals hold 8.34 electrons, and dxy + dx²−y² − (dxz + dyz)/2 − dz² is +0.13, with z along the axis of Vzz. These counts move charge from anions to cations, so they compare only between sites with like neighbours, and to about 0.03 electron. A positive imbalance makes Vzz more positive, but uneven p orbitals, which aren't counted, often outweigh it.", "The gradient at Ir1, Ir2 and Ir3 is less sure than the known error says.", "At Ca, Zn, Si1 and Si2, a coarser mesh of k-points may change the gradient by up to a quarter, or by 0.04 × 10²¹ V/m² where it is small."]}, "run_times": {"this_property": ["r²SCAN single point with electric field gradients (10 atoms, 2,352 k-points): 2.1 min on 4 vCPUs (Intel Xeon).", "r²SCAN single point with electric field gradients on a coarser k-mesh as a check (10 atoms, 1,152 k-points): 46 s on 4 vCPUs (Intel Xeon).", "r²SCAN single point (10 atoms, 576 k-points): 39 s on 4 vCPUs (AMD EPYC).", "Together these used 14 vCPU-minutes."]}}